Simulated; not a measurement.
{"formula": "Sr2CaAs2", "space_group": "Ibam", "property": "electric field gradients and quadrupole couplings", "method": {"name": "r²SCAN+rVV10", "program": "dft", "known_error": "In our tests on 74 crystals, 83 quadrupole couplings of various elements lay typically 10% from the measured ones, and within 25% four times in five, though small ones can be far off."}, "notes": ["The gradients are for atoms at rest. Vzz is the tensor's principal value of largest size. A coupling is the size of eQVzz/h, for the isotope's tabulated quadrupole moment Q (Stone, IAEA, INDC(NDS)-0833, 2021).", "The remaining notes are on the crystal's structure and ground state.", "The gap in r²SCAN+rVV10 is typically 20 to 30% too narrow, by our tests."], "caution": "Some of these results are doubtful; see the notes after them.", "values": {"sites": {"Sr": {"Vzz_1e21_V_per_m2": -6.35, "asymmetry": 0.14, "isotope": "87Sr", "quadrupole_coupling_size_MHz": 46.8, "highest_NQR_line_MHz": 7.79}, "Ca": {"Vzz_1e21_V_per_m2": 2.12, "asymmetry": 0.97, "isotope": "43Ca", "quadrupole_coupling_size_MHz": 2.09, "highest_NQR_line_MHz": 0.403}, "As": {"Vzz_1e21_V_per_m2": -2.53, "asymmetry": 0.03, "Vzz_axis": "at 48° to its shortest bond (to Ca)", "isotope": "75As", "quadrupole_coupling_size_MHz": 19.0, "highest_NQR_line_MHz": 9.5}}}, "structure": {"cell": {"a": 7.843, "b": 12.168, "c": 6.66}, "sites": [["Sr", "8j", 0.1412, 0.3538, 0], ["Ca", "4a", 0, 0, 0.25], ["As", "8j", 0.2485, 0.1109, 0]], "relaxed_in": "r²SCAN+rVV10", "starting_structure": "a calculated one from the Alexandria database"}, "ground_state": {"method": "r²SCAN+rVV10", "program": "dft", "energy_above_hull_meV_per_atom": 56, "magnetic_order": "none"}, "notes_on_the_results": {"notes": ["Among the atoms of As, Vzz lies along 2 different directions.", "By Löwdin's projections, As's p orbital along the axis of Vzz holds 1.40 electrons, and the two across it 1.39 each on average. These counts move charge from anions to cations, so they compare only between sites with like neighbours, and to about 0.03 electron. In our tests an imbalance of under 0.2 electron followed the gradient poorly.", "Where the asymmetry is near 1, Vzz's sign and axis say little.", "The remaining notes are on the crystal's structure and ground state.", "Learned potentials relaxed some other structures of this formula and put them higher, and DFT didn't calculate them, so one may still be lower."]}, "run_times": {"this_property": ["r²SCAN+rVV10 single point with electric field gradients (10 atoms, 135 k-points): 17 s on 4 vCPUs (AMD EPYC).", "r²SCAN+rVV10 single point (10 atoms, 135 k-points): 39 s on 4 vCPUs (AMD EPYC).", "Together these used 3.7 vCPU-minutes."]}}